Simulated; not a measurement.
{"defect": "a vacancy of Si", "place": "3.8 Å into the Si from interface 2, Si(111) under SiO₂", "stack": "SiO₂ on Si(111)", "series": ["the Si vacancy in a stack of SiO₂ on Si(111), by its depth at interface 2, Si(111) under SiO₂"], "model": "The clean cell has 273 atoms and is 11.5 × 13.3 Å in the plane. It repeats 18 Å of Si and 12 Å of amorphous SiO₂, with no vacuum. In the plane the Si has r²SCAN's lattice constant (a = 5.444 Å). The film is one small, fully bonded network of about 2.3 g/cm³, which stands in for the glass. The channel's atoms with one, two and three bonds to O number 10, 1 and 0 at interface 1, and 10, 0 and 0 at interface 2. The cell is one of 48 networks that were annealed by switching bonds under a model of springs, with six H atoms on chosen sorts of site. The learned potential PET-MAD relaxed the lowest, and r²SCAN chose among eight for a low energy, a clean gap, a small field in the channel and a usual density. The cell was aged until 47 anneals and pushes with PET-MAD proposed nothing that r²SCAN put 0.01 eV lower. r²SCAN then relaxed its atoms and its period. A real interface has many local structures, and this is only one.", "method": "Plane-wave PAW DFT in our DFT code, with waves that fade out about a cutoff of 510 eV and end at 561, the one k-point (¼, ¼, ¼) and 0.01 eV of Gaussian smearing. The meta-GGA r²SCAN and the screened hybrid HSE06 each relaxed all the atoms, at a fixed lattice. The learned potential PET-MAD, which knows no charge, relaxed 66 starts near this site and proposed 32 forms. Rough neutral single points, and then the relaxed states' orbitals, suggested which charges could be stable with the Fermi level between about -0.2 and 1.4 eV on HSE06's scale below. No charge past ±4 was tried, nor past ±2 in a cell that differs from the clean one only by an O atom or an added H. r²SCAN relaxed the likeliest forms, and some that were built by rule, with the charge +2, +1, 0, −1, −2, −3 or −4. In each charge that it held, it also relaxed any new form among the lowest two that another learned potential found from those forms and 32 or more distortions. That search had two rounds, whose starts and forms are counted together, repeats included. The second had more and other distortions, and handed up to twice as many forms to r²SCAN. HSE06 relaxed the lowest of them and further starts, with the charge +2, +1, 0, −1, −2 or −3. Each charge's lowest state was then solved again, in every functional, with a free spin and a search for lower electronic states. A charge counts only if it stays at the defect. Its periodic images are removed by this study's own solution of Komsa and Pasquarello's model, with a Gaussian charge and a fitted dipole between layers of calculated permittivity, lined up at the far atoms. As a check, HSE06 relaxed each state again in a cell of twice the area, without that search. A layer's band edges are calculated apart, in the same functional on a k-mesh, and lined up by the potential at its inner atoms. They are the bulk material's, and lack a thin layer's confinement, though a monolayer's are those of the lone sheet. A crystal's have r²SCAN's shift from spin–orbit coupling, which nothing else has, and a glass's lie in the tails of its bands. No energy has vibrations or temperature.", "known_errors": "Against 10 measured levels of dangling bonds at Si and SiC under SiO₂, HSE06 was 0.58 eV off on average (28% of the gap). That failed our check, as it did no better between like cases than predicting no change. On Si its +1/0 levels were on average 0.31 eV too low (28%), and its 0/−1 levels 0.13 eV too high (12%). On SiC those of a C adatom over a second-layer C, which may not be the measured centre, were 2.01 eV too high (62%). Against 46 measured levels of main-group defects in bulk crystals, placed in the middle of such stacks' channels, HSE06 gave a value for 43, and was 0.13 eV off on average (7% of the gap). That missed our marks, but beat predicting no change between like cases. Against 24 measured levels of transition metals placed likewise, HSE06 was 0.18 eV off on average (13% of the gap). That passed our check. Against 9 measured levels in insulators, which are less surely assigned, HSE06 gave a value for 7, and was 0.54 eV off on average (8% of the insulator's calculated gap), mostly too low. That missed our marks, but beat predicting no change between like cases. Against 36 measured valence offsets at insulators, HSE06 was 0.73 eV off on average (36% of their size), mostly too low. That missed our marks, but beat predicting no change between like cases. HSE06's isotropic hyperfine couplings were a median of 22% from 9 measured ones. That missed our marks, but beat predicting no change between like cases. This stack's HSE06 barrier for holes from Si into amorphous SiO₂, as a mean over its interfaces, is 0.90 eV (20%) under the median of 4 laboratories' measurements. This stack's HSE06 barrier for electrons from the valence edge of Si into amorphous SiO₂, as a mean over its interfaces, is 0.34 eV (8%) under the median of 2 laboratories' measurements. A 4×4 k-mesh moved r²SCAN's formation energies of seven defects by up to 0.03 eV (about 1%) in a stack on Si that is 12 Å wide, and a Si vacancy's by 0.18 eV (about 5%) in one of 11 Å. The search for forms had one round unless the method says two, and it can miss a lower one, above all in a glass. After one round, a harder search put some charge over 0.1 eV lower in r²SCAN in 18 of 70 random defects, by 0.55 eV on average (19% of those formation energies) and up to 1.3. After two, a third round did so in 8 of 50 others, by 0.47 eV on average (23% of those formation energies) and up to 1.0. A state with fewer than two unpaired electrons had our DFT code's light search for lower electronic states, and its standard one lowered none of 180 such states. In 139 defects, VASP's r²SCAN levels on the same structures differed by 0.02 eV on average (0.8% of the first layer's HSE06 gap).", "notes": ["In HSE06's charge +2 every held start rebonded, so that the defect left the site at which it was made, or spread into the glass. A level to a charge that stayed includes that rearrangement, which needn't be undone when the carrier returns.", "In r²SCAN charge +1 lies 0.84 eV lower, by its relaxation alone, once the defect has moved to a site nearby, which isn't counted here.", "In r²SCAN charge 0 lies 0.33 eV lower, by its relaxation alone, once the defect has moved to a site nearby, which isn't counted here.", "In r²SCAN charge −1 lies 0.35 eV lower, by its relaxation alone, once the defect has moved to a site nearby, which isn't counted here.", "In HSE06 these atoms have left their sites in the clean stack, by up to 2.6 Å: in charge 0, Si9. The energies and levels of such a charge include that rearrangement.", "In charge +2 the atoms ended in different forms in HSE06 and r²SCAN, so part of their difference is one of structure.", "In HSE06's charge 0 one of the stack's own H atoms has left its bond (Si9–H148), which makes another defect. Its energy and levels include that reaction.", "At a level outside the gap of Si, one of the two charges would in time give its carrier to those bands. It stays at the defect here, since this thin cell's gap is wider or its own atoms hold it."], "conventions": "Edges, levels and orbitals count from each functional's own valence edge of Si, where that layer comes nearest to the defect. A formation energy has the Fermi level there, and exchanges atoms with Si. A solid element has its r²SCAN structure, a dense k-mesh, and no spin unless it's Cr, Mn, Fe, Co or Ni. Atoms keep their numbers in the clean stack. The near atoms' places count from the defect's centre, with z across the layers. Each is at its periodic image nearest that, so a bond may cross the cell's edge. An IAO charge is an atom's charge in our DFT code's intrinsic atomic orbitals. A distortion includes any shift of whole layers against each other, which so small a cell can exaggerate.", "the_site_in_the_clean_stack_in_HSE06": {"atoms": [{"atom": "Si31", "bonds_angstrom": ["Si 2.357", "Si 2.361", "Si 2.364", "Si 2.371"], "bond_angles_degrees": [108.4, 108.5, 109.0, 109.9, 110.5, 110.5], "iao_charge": 0.0}], "distances_between_its_neighbours_angstrom": [3.83, 3.83, 3.84, 3.88, 3.88, 3.89]}, "band_edges_eV": {"HSE06": {"Si": {"valence": 0.0, "conduction": 1.13}, "amorphous SiO₂": {"valence": -3.65, "conduction": 3.83}}, "HISS": {"Si": {"valence": 0.0, "conduction": 1.41}, "amorphous SiO₂": {"valence": -4.15, "conduction": 4.39}}, "TASK": {"Si": {"valence": 0.0, "conduction": 1.0}, "amorphous SiO₂": {"valence": -3.4, "conduction": 5.09}}, "r²SCAN": {"Si": {"valence": 0.0, "conduction": 0.76}, "amorphous SiO₂": {"valence": -3.06, "conduction": 3.3}}, "G₀W₀ from HSE06, in the bulk crystal, on HSE06's scale, with no like correction to the defect's levels": {"known_error": "G₀W₀'s edges aren't shown to be better than the hybrids'. It has no vertex terms or vibrations, its gap of Si is 1.41 eV, or 26% over the 1.12 measured at room temperature, and a start from r²SCAN made seven crystals' gaps 6 to 15% narrower.", "Si": {"valence": -0.55, "conduction": 0.86}}}, "lowest held charges as the Fermi level rises through the gap of Si": {"HSE06": ["+2", "0"], "HISS": ["+2", "0"], "TASK": ["+2", "0", "−1", "−2"], "r²SCAN": ["0"]}, "charge_transition_levels": [{"charges": "+2/+1", "eV": {"HSE06": 0.93, "HISS": 1.17, "TASK": 0.59, "r²SCAN": -0.29}, "against Si": {"in the gap": ["HSE06", "HISS", "TASK"], "under the valence edge": ["r²SCAN"]}, "in_HSE06": {"both_charges_can_be_the_lowest": false, "mass_weighted_distortion_angstrom_root_u": 11.1, "note": "The two charges differ in their bonds, so the distortion and any relaxation energy include that rebonding, which may have a barrier.", "from the edges of Si, eV": {"over_valence": 0.93, "under_conduction": 0.19}, "from the edges of amorphous SiO₂, eV": {"over_valence": 4.58, "under_conduction": 2.89}, "eV in a cell of twice the area": 0.95}}, {"charges": "+2/0", "eV": {"HSE06": 0.3, "HISS": 0.49, "TASK": 0.19, "r²SCAN": -0.29}, "against Si": {"in the gap": ["HSE06", "HISS", "TASK"], "under the valence edge": ["r²SCAN"]}, "in_HSE06": {"both_charges_can_be_the_lowest": true, "mass_weighted_distortion_angstrom_root_u": 15.7, "note": "The two charges differ in their bonds, so the distortion and any relaxation energy include that rebonding, which may have a barrier.", "from the edges of Si, eV": {"over_valence": 0.3, "under_conduction": 0.83}, "from the edges of amorphous SiO₂, eV": {"over_valence": 3.94, "under_conduction": 3.53}, "eV in a cell of twice the area": 0.31}}, {"charges": "+1/0", "eV": {"HSE06": -0.34, "HISS": -0.2, "TASK": -0.21, "r²SCAN": -0.3}, "against Si": {"under the valence edge": ["HSE06", "HISS", "TASK", "r²SCAN"]}, "in_HSE06": {"both_charges_can_be_the_lowest": false, "mass_weighted_distortion_angstrom_root_u": 12.9, "note": "The two charges differ in their bonds, so the distortion and any relaxation energy include that rebonding, which may have a barrier.", "from the edges of Si, eV": {"over_valence": -0.34, "under_conduction": 1.47}, "from the edges of amorphous SiO₂, eV": {"over_valence": 3.31, "under_conduction": 4.17}, "at the fixed atoms of charge +1": {"relaxation_energy_eV": 0.55}, "eV in a cell of twice the area": -0.33}}, {"charges": "0/−1", "eV": {"HSE06": 1.17, "HISS": 1.48, "TASK": 0.68, "r²SCAN": 0.79}, "against Si": {"over the conduction edge": ["HSE06", "HISS", "r²SCAN"], "in the gap": ["TASK"]}, "in_HSE06": {"both_charges_can_be_the_lowest": true, "mass_weighted_distortion_angstrom_root_u": 12.6, "note": "The two charges differ in their bonds, so the distortion and any relaxation energy include that rebonding, which may have a barrier.", "from the edges of Si, eV": {"over_valence": 1.17, "under_conduction": -0.04}, "from the edges of amorphous SiO₂, eV": {"over_valence": 4.81, "under_conduction": 2.66}, "at the fixed atoms of charge −1": {"relaxation_energy_eV": 0.61}, "eV in a cell of twice the area": 1.14}}, {"charges": "−1/−2", "eV": {"HSE06": 1.19, "HISS": 1.64, "TASK": 0.87, "r²SCAN": 0.9}, "against Si": {"over the conduction edge": ["HSE06", "HISS", "r²SCAN"], "in the gap": ["TASK"]}, "in_HSE06": {"both_charges_can_be_the_lowest": true, "mass_weighted_distortion_angstrom_root_u": 7.0, "note": "The two charges differ in their bonds, so the distortion and any relaxation energy include that rebonding, which may have a barrier.", "from the edges of Si, eV": {"over_valence": 1.19, "under_conduction": -0.07}, "from the edges of amorphous SiO₂, eV": {"over_valence": 4.84, "under_conduction": 2.63}, "at the fixed atoms of charge −1": {"relaxation_energy_eV": 0.24}, "at the fixed atoms of charge −2": {"relaxation_energy_eV": 0.47}, "eV in a cell of twice the area": 1.19}}], "U = E(q+1) + E(q−1) − 2E(q), in eV, by q": {"0": {"HSE06": 1.51, "HISS": 1.69, "TASK": 0.89, "r²SCAN": 1.09}, "−1": {"HSE06": 0.03, "HISS": 0.15, "TASK": 0.2, "r²SCAN": 0.11}}, "charge_states": [{"charge": "+2", "formation_energy_eV": {"HSE06": 3.03, "HISS": 3.01, "r²SCAN": 4.26}, "in_HSE06": {"net_spin_moment_mu_B": 0, "atoms": [{"atom": "Si37", "bonds_angstrom": {"Si30": 2.362, "Si25": 2.372, "Si49": 2.417, "Si19": 2.472}, "bond_angles_degrees": [99.7, 105.6, 109.0, 111.8, 113.9, 115.5], "iao_charge": 0.02, "iao_charge_in_the_clean_stack": 0.0}, {"atom": "Si48", "bonds_angstrom": {"Si29": 2.342, "Si60": 2.347, "Si19": 2.358, "Si34": 2.368}, "bond_angles_degrees": [103.5, 108.6, 109.3, 109.4, 110.0, 115.9], "iao_charge": 0.01, "iao_charge_in_the_clean_stack": 0.0}, {"atom": "Si41", "bonds_angstrom": {"Si32": 2.342, "Si53": 2.343, "Si19": 2.359, "Si35": 2.364}, "bond_angles_degrees": [103.5, 109.0, 109.4, 109.8, 110.2, 114.9], "iao_charge": 0.01, "iao_charge_in_the_clean_stack": 0.0}, {"atom": "Si19", "bonds_angstrom": {"Si48": 2.358, "Si41": 2.359, "Si37": 2.472, "Si9": 2.521}, "bond_angles_degrees": [98.6, 99.7, 102.0, 102.0, 109.6, 142.8], "iao_charge": -0.07, "iao_charge_in_the_clean_stack": -0.11}, {"atom": "Si1", "bonds_angstrom": {"O202": 1.603, "Si18": 2.279, "Si22": 2.325}, "bond_angles_degrees": [108.7, 122.3, 125.9], "iao_charge": 0.83, "iao_charge_in_the_clean_stack": 0.59}, {"atom": "Si4", "bonds_angstrom": {"O227": 1.595, "Si13": 2.305, "Si23": 2.306}, "bond_angles_degrees": [115.0, 115.8, 123.5], "iao_charge": 0.81, "iao_charge_in_the_clean_stack": 0.59}], "distances_across_the_defect_angstrom": {"Si48–Si19": 2.36, "Si41–Si19": 2.36, "Si37–Si19": 2.47, "Si37–Si48": 3.75, "Si37–Si41": 3.76, "Si48–Si41": 3.85}, "new_bonds_angstrom": {"Si19–Si37": 2.47, "Si19–Si41": 2.36, "Si19–Si48": 2.36}, "broken_bonds_angstrom": {"Si1–Si19": 4.23, "Si4–Si19": 4.21}, "largest_move_of_a_host_atom_angstrom": {"within 5 Å": 2.23, "beyond": 0.18}, "localised_orbitals": [{"eV": 0.11, "spin": "both", "filling": 0.0, "share_on_the_near_atoms": 0.52, "largest_shares": {"Si4": 0.22, "Si1": 0.2, "Si8": 0.05, "Si22": 0.03}}], "included_correction_for_periodic_images_eV": 0.12, "near_atoms_angstrom": {"Si19": [0.0, -0.3, -0.16], "Si37": [-0.02, 2.02, 0.69], "Si48": [1.92, -1.19, 0.88], "Si41": [-1.94, -1.2, 0.86], "Si9": [-0.02, -1.67, -2.27], "H148": [0.01, -0.84, -3.52], "Si49": [-0.01, 2.1, 3.1], "Si25": [-1.91, 3.28, 0.01], "Si30": [1.94, 3.27, 0.24], "Si34": [3.83, -0.03, 0.1], "Si35": [-3.84, -0.05, 0.07], "Si53": [-1.93, -1.17, 3.2], "Si60": [1.93, -1.16, 3.22], "Si29": [1.97, -3.41, 0.13], "Si32": [-1.97, -3.42, 0.1], "Si4": [-2.37, 1.38, -3.21], "Si1": [2.41, 1.56, -3.1], "Si17": [1.85, -3.19, -2.19], "Si22": [3.89, -0.02, -2.25], "Si18": [1.99, 3.53, -2.03], "Si23": [-3.92, -0.05, -2.28], "Si13": [-1.9, 3.47, -2.35], "O202": [1.95, 1.7, -4.63], "O227": [-2.14, 1.2, -4.78]}}, "change of HSE06's formation energy in a cell of twice the area, eV": 0.0}, {"charge": "+1", "formation_energy_eV": {"HSE06": 3.96, "HISS": 4.19, "r²SCAN": 3.97}, "in_HSE06": {"net_spin_moment_mu_B": 1, "atoms": [{"atom": "Si37", "bonds_angstrom": {"Si30": 2.374, "Si25": 2.391, "Si49": 2.486}, "bond_angles_degrees": [96.6, 101.8, 108.3], "iao_charge": 0.0, "iao_charge_in_the_clean_stack": 0.0}, {"atom": "Si48", "bonds_angstrom": {"Si29": 2.32, "Si60": 2.321, "Si34": 2.327}, "bond_angles_degrees": [114.1, 115.9, 116.1], "iao_charge": 0.13, "iao_charge_in_the_clean_stack": 0.0}, {"atom": "Si41", "bonds_angstrom": {"Si53": 2.325, "Si32": 2.335, "Si35": 2.351}, "bond_angles_degrees": [111.1, 112.3, 112.6], "iao_charge": -0.02, "iao_charge_in_the_clean_stack": 0.0}, {"atom": "Si19", "bonds_angstrom": {"Si1": 2.427, "Si4": 2.44, "Si9": 2.445}, "bond_angles_degrees": [95.7, 100.2, 102.7], "iao_charge": -0.12, "iao_charge_in_the_clean_stack": -0.11}], "distances_across_the_defect_angstrom": {"Si37–Si19": 2.66, "Si41–Si19": 3.64, "Si48–Si19": 3.76, "Si37–Si41": 3.79, "Si37–Si48": 3.93, "Si48–Si41": 4.18}, "largest_move_of_a_host_atom_angstrom": {"within 5 Å": 1.07, "beyond": 0.34}, "hirshfeld_spins": {"Si41": 0.41, "Si48": 0.07}, "hyperfine_couplings_MHz": [{"atom": "Si41", "isotope": "Si-29", "isotropic": -205.9, "principal_values": [-311.0, -153.7, -153.0]}, {"atom": "Si48", "isotope": "Si-29", "isotropic": -28.3, "principal_values": [-46.0, -20.4, -18.4]}, {"atom": "Si37", "isotope": "Si-29", "isotropic": -30.7, "principal_values": [-35.8, -28.9, -27.5]}, {"atom": "Si19", "isotope": "Si-29", "isotropic": -25.6, "principal_values": [-31.2, -23.6, -22.0]}], "localised_orbitals": [{"eV": -0.45, "spin": "up", "filling": 1.0, "share_on_the_near_atoms": 0.5, "largest_shares": {"Si41": 0.23, "Si19": 0.04}}, {"eV": 0.23, "spin": "down", "filling": 0.0, "share_on_the_near_atoms": 0.64, "largest_shares": {"Si48": 0.28, "Si41": 0.09}}, {"eV": 0.36, "spin": "up", "filling": 0.0, "share_on_the_near_atoms": 0.66, "largest_shares": {"Si48": 0.33, "Si41": 0.09}}, {"eV": 0.84, "spin": "down", "filling": 0.0, "share_on_the_near_atoms": 0.67, "largest_shares": {"Si41": 0.31, "Si48": 0.1}}], "included_correction_for_periodic_images_eV": 0.05, "near_atoms_angstrom": {"Si19": [0.02, 0.43, -1.67], "Si37": [-0.01, 1.99, 0.49], "Si41": [-2.03, -1.19, 0.87], "Si48": [2.15, -1.26, 0.94], "Si9": [0.0, -1.84, -2.57], "Si49": [-0.02, 2.05, 2.98], "Si1": [1.91, 1.36, -2.88], "Si4": [-1.89, 1.22, -2.96], "Si25": [-1.93, 3.32, -0.03], "Si30": [1.93, 3.32, 0.19], "Si34": [3.85, 0.04, 0.03], "Si35": [-3.86, 0.01, 0.02], "Si29": [1.91, -3.39, 0.07], "Si32": [-1.95, -3.38, 0.06], "Si53": [-1.94, -1.15, 3.2], "Si60": [1.91, -1.15, 3.25], "H148": [0.01, -1.37, -3.99], "Si17": [1.89, -3.22, -2.25]}}, "change of HSE06's formation energy in a cell of twice the area, eV": 0.01, "higher_forms_without_the_electronic_search": {"r²SCAN": [{"eV_higher": 0.28, "net_spin_moment_mu_B": 1}]}}, {"charge": "0", "formation_energy_eV": {"HSE06": 3.62, "HISS": 3.98, "r²SCAN": 3.68}, "in_HSE06": {"net_spin_moment_mu_B": 0, "atoms": [{"atom": "Si37", "bonds_angstrom": {"Si30": 2.343, "Si25": 2.35, "Si49": 2.479, "Si19": 2.51}, "bond_angles_degrees": [96.8, 98.0, 99.8, 104.1, 114.7, 143.7], "iao_charge": -0.01, "iao_charge_in_the_clean_stack": 0.0}, {"atom": "Si48", "bonds_angstrom": {"Si29": 2.331, "Si60": 2.335, "Si9": 2.339, "Si34": 2.361}, "bond_angles_degrees": [81.4, 107.7, 111.1, 111.4, 113.6, 127.7], "iao_charge": -0.03, "iao_charge_in_the_clean_stack": 0.0}, {"atom": "Si41", "bonds_angstrom": {"Si32": 2.312, "Si53": 2.392, "Si35": 2.396, "Si9": 2.451}, "bond_angles_degrees": [86.3, 103.4, 108.8, 111.3, 121.5, 123.6], "iao_charge": -0.01, "iao_charge_in_the_clean_stack": 0.0}, {"atom": "Si19", "bonds_angstrom": {"Si9": 2.288, "Si1": 2.382, "Si4": 2.406, "Si37": 2.51}, "bond_angles_degrees": [98.1, 107.0, 107.9, 110.3, 112.2, 120.4], "iao_charge": -0.08, "iao_charge_in_the_clean_stack": -0.11}, {"atom": "Si9", "bonds_angstrom": {"Si19": 2.288, "Si48": 2.339, "Si41": 2.451, "Si17": 2.624}, "bond_angles_degrees": [85.3, 98.6, 107.2, 112.2, 118.1, 133.6], "iao_charge": 0.04, "iao_charge_in_the_clean_stack": 0.1}, {"atom": "Si20", "bonds_angstrom": {"H148": 1.493, "Si3": 2.334, "Si32": 2.355, "Si12": 2.358}, "bond_angles_degrees": [101.2, 105.2, 108.4, 111.2, 114.9, 115.9], "iao_charge": -0.01, "iao_charge_in_the_clean_stack": -0.11}, {"atom": "H148", "bonds_angstrom": {"Si20": 1.493}, "iao_charge": -0.08, "iao_charge_in_the_clean_stack": -0.06}], "distances_across_the_defect_angstrom": {"Si37–Si19": 2.51, "Si41–Si19": 3.59, "Si48–Si19": 3.84, "Si48–Si41": 3.86, "Si37–Si41": 3.93, "Si37–Si48": 4.05}, "new_bonds_angstrom": {"Si9–Si41": 2.45, "Si9–Si48": 2.34, "Si19–Si37": 2.51, "Si20–H148": 1.49}, "broken_bonds_angstrom": {"Si9–Si20": 3.62, "Si9–H148": 2.91}, "largest_move_of_a_host_atom_angstrom": {"within 5 Å": 2.64, "beyond": 0.35}, "included_correction_for_periodic_images_eV": 0.0, "near_atoms_angstrom": {"Si9": [0.32, -1.25, -0.64], "Si19": [0.04, 0.8, -1.62], "Si37": [0.02, 2.19, 0.47], "Si41": [-1.75, -1.32, 0.66], "Si48": [2.1, -1.27, 0.88], "Si49": [0.04, 2.07, 2.94], "Si35": [-3.69, -0.07, 0.0], "Si4": [-1.91, 1.26, -2.95], "Si53": [-1.82, -1.2, 3.05], "Si1": [1.96, 1.46, -2.88], "Si25": [-1.93, 3.4, -0.03], "Si34": [3.93, -0.04, 0.05], "Si30": [2.02, 3.38, 0.18], "Si60": [1.98, -1.17, 3.21], "H148": [-0.94, -2.59, -2.89], "Si17": [1.7, -3.07, -1.94], "Si32": [-1.92, -3.53, 0.02], "Si29": [2.14, -3.52, 0.27], "Si20": [-2.07, -3.38, -2.33], "Si12": [-3.93, -2.16, -3.12], "Si3": [-1.9, -5.58, -3.09]}}, "change of HSE06's formation energy in a cell of twice the area, eV": 0.02, "higher_forms_without_the_electronic_search": {"r²SCAN": [{"eV_higher": 0.22, "net_spin_moment_mu_B": 0}, {"eV_higher": 0.29, "net_spin_moment_mu_B": 0, "new_bonds_angstrom": {"Si19–Si37": 2.64}}, {"eV_higher": 0.36, "net_spin_moment_mu_B": 0}, {"eV_higher": 0.63, "net_spin_moment_mu_B": 0}]}}, {"charge": "−1", "formation_energy_eV": {"HSE06": 4.79, "HISS": 5.47, "r²SCAN": 4.46}, "in_HSE06": {"net_spin_moment_mu_B": 1, "atoms": [{"atom": "Si37", "bonds_angstrom": {"Si30": 2.378, "Si25": 2.387, "Si49": 2.505, "Si19": 2.587}, "bond_angles_degrees": [95.0, 100.2, 100.4, 103.8, 108.0, 146.1], "iao_charge": 0.05, "iao_charge_in_the_clean_stack": 0.0}, {"atom": "Si48", "bonds_angstrom": {"Si60": 2.339, "Si29": 2.345, "Si34": 2.392}, "bond_angles_degrees": [105.1, 105.4, 105.9], "iao_charge": -0.13, "iao_charge_in_the_clean_stack": 0.0}, {"atom": "Si41", "bonds_angstrom": {"Si53": 2.339, "Si32": 2.351, "Si35": 2.401}, "bond_angles_degrees": [103.2, 103.3, 103.8], "iao_charge": -0.2, "iao_charge_in_the_clean_stack": 0.0}, {"atom": "Si19", "bonds_angstrom": {"Si1": 2.412, "Si4": 2.416, "Si9": 2.434, "Si37": 2.587}, "bond_angles_degrees": [96.3, 100.3, 101.7, 103.7, 103.9, 145.5], "iao_charge": -0.06, "iao_charge_in_the_clean_stack": -0.11}], "distances_across_the_defect_angstrom": {"Si37–Si19": 2.59, "Si41–Si19": 3.41, "Si48–Si19": 3.46, "Si48–Si41": 3.47, "Si37–Si41": 3.5, "Si37–Si48": 3.56}, "new_bonds_angstrom": {"Si19–Si37": 2.59}, "largest_move_of_a_host_atom_angstrom": {"within 5 Å": 1.07, "beyond": 0.29}, "hirshfeld_spins": {"Si48": 0.29, "Si41": 0.18, "Si34": 0.06, "Si35": 0.06}, "hyperfine_couplings_MHz": [{"atom": "Si48", "isotope": "Si-29", "isotropic": -361.5, "principal_values": [-430.8, -327.5, -326.4]}, {"atom": "Si41", "isotope": "Si-29", "isotropic": -265.5, "principal_values": [-303.9, -246.8, -246.0]}, {"atom": "Si46", "isotope": "Si-29", "isotropic": -51.3, "principal_values": [-60.6, -49.3, -44.2]}, {"atom": "Si34", "isotope": "Si-29", "isotropic": -50.8, "principal_values": [-59.3, -47.5, -45.6]}], "localised_orbitals": [{"eV": 0.23, "spin": "up", "filling": 1.0, "share_on_the_near_atoms": 0.49, "largest_shares": {"Si41": 0.13, "Si19": 0.06, "Si48": 0.05, "Si37": 0.04}}, {"eV": 0.44, "spin": "down", "filling": 1.0, "share_on_the_near_atoms": 0.62, "largest_shares": {"Si41": 0.19, "Si48": 0.09, "Si19": 0.06, "Si37": 0.04}}, {"eV": 0.61, "spin": "up", "filling": 1.0, "share_on_the_near_atoms": 0.68, "largest_shares": {"Si48": 0.2, "Si41": 0.19, "Si35": 0.06, "Si46": 0.06}}, {"eV": 1.4, "spin": "down", "filling": 0.0, "share_on_the_near_atoms": 0.66, "largest_shares": {"Si48": 0.22, "Si41": 0.14, "Si35": 0.06, "Si34": 0.06}}], "included_correction_for_periodic_images_eV": 0.06, "near_atoms_angstrom": {"Si19": [0.01, 0.47, -1.69], "Si37": [-0.01, 1.96, 0.42], "Si41": [-1.71, -1.08, 0.81], "Si48": [1.76, -1.1, 0.85], "Si9": [0.0, -1.81, -2.54], "Si49": [-0.01, 2.02, 2.93], "Si1": [1.9, 1.37, -2.89], "Si4": [-1.89, 1.24, -2.96], "Si35": [-3.76, -0.06, 0.07], "Si34": [3.77, -0.04, 0.09], "Si25": [-1.92, 3.32, -0.03], "Si30": [1.93, 3.32, 0.19], "Si29": [1.92, -3.33, 0.14], "Si32": [-1.95, -3.32, 0.13], "Si53": [-1.94, -1.19, 3.13], "Si60": [1.92, -1.18, 3.18], "H148": [0.01, -1.39, -3.98], "Si17": [1.88, -3.2, -2.19]}}, "change of HSE06's formation energy in a cell of twice the area, eV": -0.01, "higher_forms_without_the_electronic_search": {"HSE06": [{"eV_higher": 0.27, "net_spin_moment_mu_B": 1}], "r²SCAN": [{"eV_higher": 0.17, "net_spin_moment_mu_B": 1}, {"eV_higher": 0.32, "net_spin_moment_mu_B": 1}]}}, {"charge": "−2", "formation_energy_eV": {"HSE06": 5.98, "HISS": 7.1, "r²SCAN": 5.36}, "in_HSE06": {"net_spin_moment_mu_B": 0, "atoms": [{"atom": "Si37", "bonds_angstrom": {"Si19": 2.557}, "iao_charge": 0.12, "iao_charge_in_the_clean_stack": 0.0}, {"atom": "Si48", "bonds_angstrom": {"Si60": 2.354, "Si34": 2.368, "Si29": 2.451}, "bond_angles_degrees": [99.4, 101.5, 107.3], "iao_charge": -0.09, "iao_charge_in_the_clean_stack": 0.0}, {"atom": "Si41", "bonds_angstrom": {"Si53": 2.354, "Si35": 2.361, "Si32": 2.433}, "bond_angles_degrees": [100.1, 102.0, 107.1], "iao_charge": -0.12, "iao_charge_in_the_clean_stack": 0.0}, {"atom": "Si19", "bonds_angstrom": {"Si4": 2.363, "Si1": 2.367, "Si9": 2.405, "Si37": 2.557}, "bond_angles_degrees": [101.1, 104.9, 106.1, 108.4, 108.6, 126.8], "iao_charge": -0.17, "iao_charge_in_the_clean_stack": -0.11}, {"atom": "Si30", "bonds_angstrom": {"Si18": 2.299, "Si38": 2.347, "Si39": 2.407}, "bond_angles_degrees": [96.1, 101.4, 103.2], "iao_charge": -0.15, "iao_charge_in_the_clean_stack": -0.01}, {"atom": "Si49", "bonds_angstrom": {"Si64": 2.361, "Si61": 2.363, "Si62": 2.435}, "bond_angles_degrees": [100.9, 101.9, 108.3], "iao_charge": -0.09, "iao_charge_in_the_clean_stack": 0.0}], "distances_across_the_defect_angstrom": {"Si37–Si19": 2.56, "Si37–Si48": 2.65, "Si37–Si41": 2.65, "Si48–Si41": 3.53, "Si41–Si19": 3.54, "Si48–Si19": 3.55}, "new_bonds_angstrom": {"Si19–Si37": 2.56}, "broken_bonds_angstrom": {"Si30–Si37": 2.68, "Si37–Si49": 2.66}, "largest_move_of_a_host_atom_angstrom": {"within 5 Å": 1.18, "beyond": 0.22}, "localised_orbitals": [{"eV": 0.72, "spin": "both", "filling": 1.0, "share_on_the_near_atoms": 0.61, "largest_shares": {"Si49": 0.14, "Si19": 0.1, "Si30": 0.09, "Si41": 0.09}}, {"eV": 0.8, "spin": "both", "filling": 1.0, "share_on_the_near_atoms": 0.57, "largest_shares": {"Si25": 0.09, "Si48": 0.09, "Si30": 0.08, "Si41": 0.07}}, {"eV": 1.91, "spin": "both", "filling": 0.0, "share_on_the_near_atoms": 0.46, "largest_shares": {"Si37": 0.1, "Si49": 0.06, "Si48": 0.05, "Si25": 0.05}}], "included_correction_for_periodic_images_eV": 0.22, "near_atoms_angstrom": {"Si37": [-0.03, 1.09, 0.44], "Si19": [-0.01, 0.32, -2.0], "Si48": [1.75, -0.82, 0.87], "Si41": [-1.78, -0.87, 0.82], "Si9": [0.0, -1.95, -2.79], "Si25": [-1.77, 3.05, 0.01], "Si30": [1.76, 3.07, 0.27], "Si49": [-0.01, 1.98, 2.95], "Si29": [1.86, -3.16, 0.14], "Si32": [-1.89, -3.19, 0.12], "Si1": [1.91, 1.31, -2.97], "Si4": [-1.93, 1.18, -3.07], "Si34": [3.83, 0.01, 0.1], "Si35": [-3.86, -0.03, 0.07], "Si53": [-1.95, -1.14, 3.16], "Si60": [1.94, -1.13, 3.2], "Si17": [1.87, -3.23, -2.2], "Si18": [2.0, 3.4, -2.0], "Si64": [-1.92, 1.05, 3.98], "Si61": [1.91, 1.07, 3.99], "Si38": [3.88, 2.24, 0.84], "H148": [0.0, -1.78, -4.28], "Si62": [0.0, 4.24, 3.85], "Si39": [1.89, 5.4, 0.88]}}, "change of HSE06's formation energy in a cell of twice the area, eV": -0.01, "higher_forms_without_the_electronic_search": {"HSE06": [{"eV_higher": 0.07, "net_spin_moment_mu_B": 0, "new_bonds_angstrom": {"Si19–Si37": 2.54}}], "r²SCAN": [{"eV_higher": 0.08, "net_spin_moment_mu_B": 0, "new_bonds_angstrom": {"Si19–Si48": 2.64, "Si37–Si48": 2.61}, "broken_bonds_angstrom": {"Si29–Si48": 2.67, "Si34–Si48": 2.78, "Si48–Si60": 2.73}}, {"eV_higher": 0.21, "net_spin_moment_mu_B": 0, "new_bonds_angstrom": {"Si19–Si37": 2.58}}, {"eV_higher": 0.39, "net_spin_moment_mu_B": 0, "new_bonds_angstrom": {"Si9–Si41": 2.6, "Si9–Si48": 2.61, "Si19–H148": 1.5}, "broken_bonds_angstrom": {"Si9–H148": 3.0}}, {"eV_higher": 1.19, "net_spin_moment_mu_B": 0, "new_bonds_angstrom": {"Si19–Si37": 2.49, "Si41–Si49": 2.55, "Si48–Si49": 2.53}, "broken_bonds_angstrom": {"Si49–Si62": 4.05}}]}}], "charges_tried_and_not_held": {"HSE06": {"−3": "an electron lay in the stack's own empty states, wholly or in part"}, "r²SCAN": {"−3": "an electron lay in the stack's own empty states, wholly or in part", "−4": "an electron lay in the stack's own empty states, wholly or in part"}}, "agreement_of_the_functionals": {"formation_energies_of_one_sign": "5 of 5"}, "run_times": ["r²SCAN relaxation in our DFT code, 33 runs (272 to 273 atoms): 68 to 859 s each on 16 vCPUs (AMD EPYC, Intel Xeon, Intel Xeon 6975P-C).", "search of the defect's forms with the learned potential PET-MAD, 2 runs (272 atoms): 325 to 567 s each on 16 vCPUs (AMD EPYC, Intel Xeon).", "r²SCAN single point with a search for lower states in our DFT code (273 atoms): 159 s on 16 vCPUs (AMD EPYC).", "r²SCAN rough single points on the proposed forms in our DFT code, 8 runs (272 atoms): 96 to 452 s each on 16 vCPUs (AMD EPYC, AMD EPYC 9755, Intel Xeon, Intel Xeon 6975P-C, Intel Xeon Platinum 8259CL).", "r²SCAN relaxation in our DFT code, 42 runs (272 to 273 atoms): 12 to 47 s each on one H100.", "relaxations with a learned potential, and not DFT, 10 runs (272 atoms): 5 to 17 s each on one shared H100.", "r²SCAN single point with a search for lower states in our DFT code, 16 runs (272 atoms): 12 to 29 s each on one H100.", "HSE06 relaxation in our DFT code (273 atoms): 340 s on 16 vCPUs (AMD EPYC).", "HSE06 single point with a search for lower states in our DFT code (273 atoms): 35 s on one H200.", "HSE06 relaxation in our DFT code, 15 runs (272 to 545 atoms): 16 to 96 s each on one H100.", "HSE06 single point with a search for lower states in our DFT code, 10 runs (272 atoms): 36 to 102 s each on one H100.", "HISS single point with a search for lower states in our DFT code, 5 runs (272 atoms): 50 to 56 s each on one H100.", "HISS single point with a search for lower states in our DFT code (273 atoms): 85 s on one H200.", "TASK single point with a search for lower states in our DFT code, 5 runs (272 atoms): 12 to 29 s each on one H100.", "TASK single point with a search for lower states in our DFT code (273 atoms): 125 s on 16 vCPUs (AMD EPYC).", "HSE06 relaxation in our DFT code (546 atoms): 43 s on one H200."]}